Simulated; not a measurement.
{"formula": "K2Na2ZnAs2", "space_group": "R-3m", "property": "spin–orbit splittings at the band edges", "method": {"name": "r²SCAN with spin–orbit coupling", "program": "dft", "known_error": "In our tests on 11 semiconductors with no atom heavier than tellurium, r²SCAN's split-off energies were typically 5% under the measured ones (in Carrier and Wei, arXiv:cond-mat/0403409), while its gaps are usually too narrow, and its spin splittings have had only one test against measurement (Sakano et al., arXiv:1205.3005)."}, "notes": ["The bands, and so the gap, were made self-consistent with spin–orbit coupling, with no atom moved.", "The crystal has an inversion, which with time reversal keeps every level twofold, so no band's spins are split."], "caution": "The crystal's structure or ground state is in some doubt; see the notes after the results.", "structure": {"cell": {"a": 5.276, "c": 27.284}, "sites": [["K", "6c", 0, 0, 0.207], ["Na", "6c", 0, 0, 0.3871], ["Zn", "3a", 0, 0, 0], ["As", "6c", 0, 0, 0.0832]], "relaxed_in": "r²SCAN+rVV10", "starting_structure": "a calculated one from the Open Quantum Materials Database"}, "values": {"r²SCAN_gap_without_the_coupling_eV": 1.09, "r²SCAN_gap_with_the_coupling_eV": 1.01, "valence_top_at": "Γ", "conduction_bottom_at": "Γ", "valence_spin_splitting_meV": 0, "valence_spin_splitting_coefficient_α_eV_Å": 0, "conduction_spin_splitting_meV": 0, "conduction_spin_splitting_coefficient_α_eV_Å": 0}, "ground_state": {"method": "r²SCAN+rVV10", "program": "dft", "energy_above_hull_meV_per_atom": 42, "magnetic_order": "none"}, "notes_on_the_results": {"notes": ["Without the coupling, neither edge is a threefold level that lies clear of the other bands, so no split-off energy is given.", "The remaining notes are on the crystal's structure and ground state.", "At its size, the gap in r²SCAN+rVV10 is typically 20 to 40% too narrow, by our tests, and can be under half the real one."]}, "run_times": {"this_property": ["r²SCAN single point, 2 runs (7 atoms): 8 s (49 k-points) and 15 s (196 k-points) on 4 vCPUs (Intel Xeon).", "r²SCAN single point with band energies, 2 runs (7 atoms, 49 k-points): 6 s (bands at 3 k-points) and 13 s (bands at 35 k-points) on 4 vCPUs (Intel Xeon).", "r²SCAN+SOC single point with band energies (7 atoms, 49 k-points, with a search for the band edges over many further k-points): 6 s on 16 vCPUs (Intel Xeon).", "Together these used 4.4 vCPU-minutes."]}}